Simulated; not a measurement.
{"formula": "Na8ZrSi6O18", "space_group": "R-3m", "property": "band gap", "method": {"name": "HSE06, without phonons or spin–orbit coupling, but for the values that name the coupling", "program": "dft"}, "notes": ["Coordinates of k are in the reciprocal axes of the conventional cell."], "structure": {"cell": {"a": 10.298, "c": 13.2}, "sites": [["Na", "6c", 0, 0, 0.2452], ["Na", "9d", 0.5, 0, 0.5], ["Na", "9e", 0.5, 0, 0], ["Zr", "3a", 0, 0, 0], ["Si", "18h", 0.151, 0.849, 0.5686], ["O", "18g", 0.256, 0, 0.5], ["O", "18h", 0.0915, 0.9085, 0.0986], ["O", "18h", 0.112, 0.888, 0.6759]], "relaxed_in": "r²SCAN", "starting_structure": "a guess, made by putting other elements into another crystal's structure, and relaxing or resizing it with learned potentials"}, "values": {"band_gap_eV": 6.29, "gap_type": "indirect, but nearly direct", "valence_top_at": "zone-boundary point k = (0, 0, 1.5)", "conduction_bottom_at": "Γ", "least_direct_gap_eV": 6.31, "least_direct_gap_at": "Γ", "band_gap_with_spin_orbit_eV": 6.29}, "ground_state": {"method": "r²SCAN", "program": "dft", "energy_above_hull_meV_per_atom": 0, "band_gap_eV": 5.23, "magnetic_order": "none"}, "notes_on_the_results": {"notes": ["Spin–orbit coupling doesn't change the gap in r²SCAN on this structure, and so is taken not to change HSE06's."], "on_the_method": {"known_error": "In our tests on 19 crystals other than halides to which it gave over 6 eV, HSE06 missed the measured gap, mostly an edge of absorption, by 0.65 eV on average, and was usually too narrow."}}, "run_times": {"this_property": ["HSE06 single point with band energies (33 atoms, 3×3×3 k-mesh, bands at 3 k-points): 66 s on 16 vCPUs (Intel Xeon).", "r²SCAN+SOC single point with band energies (33 atoms, 3×3×3 k-mesh, with a search for the band edges over many further k-points): 20 s on 16 vCPUs (Intel Xeon).", "Together these used 23 vCPU-minutes.", "Of these, the runs added for a study of the band edges with spin–orbit coupling (methods run: r²SCAN+SOC) used 5.3 vCPU-minutes.", "A calculation may also rest on runs that weren't added for it."]}}